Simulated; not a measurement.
{"series": "Ions by the loss of CO from Co(allyl)(CO)ₙ, in the gas", "what_changes": "the number of CO ligands, n", "about": "These values are gathered from the members' own records, and the series may have further members that aren't given here. A pair of members is compared in the methods that have both. The methods disagree on it if two put it in opposite orders, each by more than any stated margin, and it's otherwise too close to tell if one is within that margin. Signs are counted likewise. A percentage is null where the mean size is within the margin. Agreement between methods doesn't show that they're right.", "quantities": [{"quantity": "the threshold at 0 K of dissociative ionisation, in eV", "methods_and_checks": ["A threshold is the least energy that an electron has to bring for the parts at rest, with no barrier or resonance calculated, and a negative one means that the step gives out energy. Single points in PySCF, in a triple-zeta basis with diffuse functions (quadruple zeta for CCSD(T)), on ωB97X-D3(BJ) structures, with a shared spin–orbit shift and, unless the value is vertical, zero-point energy. A member may never have been made. Each ion has the lowest form that any start reached. Other isomers weren't searched for, and may lie lower. The check that follows covers only the members that are marked as within it. On 16 measured thresholds of dissociative ionisation (of halomethanes, three hydrides and three carbonyls), ωB97M-V is off by a mean of 0.25 eV (2.1%), which passes the limit of 3% that was set beforehand, as do its trends."], "members": [{"member": "e⁻ + Co(allyl)(CO) → Co(allyl)⁺ + CO + 2 e⁻", "note": "In ωB97M-V, Co(allyl)⁺ is a mixture of spins (⟨S²⟩ is 1.15, against 0.75 for a pure doublet), and no energy is corrected for that.", "ωB97M-V": 8.28, "PBE0-D3(BJ)": 8.62, "r²SCAN-D4": 9.01, "B2GP-PLYP-D3(BJ)": 8.8, "CCSD(T)": 8.57}, {"member": "e⁻ + Co(allyl)(CO)2 → Co(allyl)(CO)⁺ + CO + 2 e⁻", "note": "ωB97M-V is 0.93 eV from CCSD(T) for this value, so the main value is unsure. CCSD(T) is unsure, since its triples move it by 1.16 eV for this value. Its own record has more doubts.", "ωB97M-V": 8.1, "PBE0-D3(BJ)": 8.49, "r²SCAN-D4": 9.17, "B2GP-PLYP-D3(BJ)": 9.9, "CCSD(T)": 9.02}, {"member": "e⁻ + Co(allyl)(CO)3 → Co(allyl)(CO)2⁺ + CO + 2 e⁻", "note": "ωB97M-V lies 0.38 eV outside the other functionals' range for this value, so the main value is unsure. In smaller compounds of transition metals where it did so, CCSD(T) usually lay towards the others. The double hybrid lies 1.06 eV outside the other functionals' range for this value. Either side may be wrong, as where one determinant describes a species badly. Its own record has more doubts.", "ωB97M-V": 7.44, "PBE0-D3(BJ)": 7.83, "r²SCAN-D4": 8.56, "B2GP-PLYP-D3(BJ)": 9.62}], "agreement": {"margin": 0.05, "all methods": {"on_each_member's_sign": {"agree": 3, "disagree": 0}, "on_each_pair's_order": {"agree": 1, "disagree": 2}}, "PBE0-D3(BJ) against ωB97M-V": {"on_each_member's_sign": {"agree": 3, "disagree": 0}, "on_each_pair's_order": {"agree": 3, "disagree": 0}, "mean_difference": 0.373, "mean_absolute_difference_as_percent_of_the_mean_size": 4.7, "mean_absolute_difference_in_changes_between_members_as_percent_of_their_mean_size": 6.0}, "r²SCAN-D4 against ωB97M-V": {"on_each_member's_sign": {"agree": 3, "disagree": 0}, "on_each_pair's_order": {"agree": 2, "disagree": 1}, "mean_difference": 0.973, "mean_absolute_difference_as_percent_of_the_mean_size": 12.3, "mean_absolute_difference_in_changes_between_members_as_percent_of_their_mean_size": 46.4}, "B2GP-PLYP-D3(BJ) against ωB97M-V": {"on_each_member's_sign": {"agree": 3, "disagree": 0}, "on_each_pair's_order": {"agree": 1, "disagree": 2}, "mean_difference": 1.5, "mean_absolute_difference_as_percent_of_the_mean_size": 18.9, "mean_absolute_difference_in_changes_between_members_as_percent_of_their_mean_size": 197.6}, "CCSD(T) against ωB97M-V": {"on_each_member's_sign": {"agree": 2, "disagree": 0}, "on_each_pair's_order": {"agree": 0, "disagree": 1}, "mean_difference": 0.605, "mean_absolute_difference_as_percent_of_the_mean_size": 7.4, "mean_absolute_difference_in_changes_between_members_as_percent_of_their_mean_size": 350.0}}}, {"quantity": "the threshold at 0 K of dissociative attachment, with the electron on what remains, in eV", "methods_and_checks": ["A threshold is the least energy that an electron has to bring for the parts at rest, with no barrier or resonance calculated, and a negative one means that the step gives out energy. Single points in PySCF, in a triple-zeta basis with diffuse functions (quadruple zeta for CCSD(T)), on ωB97X-D3(BJ) structures, with a shared spin–orbit shift and, unless the value is vertical, zero-point energy. A member may never have been made. Each ion has the lowest form that any start reached. Other isomers weren't searched for, and may lie lower. Thresholds of attachment aren't checked against measurements."], "members": [{"member": "e⁻ + Co(allyl)(CO) → Co(allyl)⁻ + CO", "note": "The methods disagree on the spin of Co(allyl)⁻: the doublet is lower in B2GP-PLYP-D3(BJ), by up to 0.48 eV. The relaxed Co(allyl)⁻ is taken as the quartet in every method. In B2GP-PLYP-D3(BJ), Co(allyl)⁻ slid away from the electronic state that it started in.", "ωB97M-V": 1.04, "PBE0-D3(BJ)": 1.25, "r²SCAN-D4": 1.55, "B2GP-PLYP-D3(BJ)": 2.04, "CCSD(T)": 1.23}, {"member": "e⁻ + Co(allyl)(CO)2 → Co(allyl)(CO)⁻ + CO", "note": "ωB97M-V is 0.54 eV from CCSD(T) for this value, so the main value is unsure. CCSD(T) is unsure, since its triples move it by 0.65 eV for this value. Its own record has more doubts.", "ωB97M-V": 0.35, "PBE0-D3(BJ)": 0.59, "r²SCAN-D4": 0.9, "B2GP-PLYP-D3(BJ)": 2.05, "CCSD(T)": 0.89}, {"member": "e⁻ + Co(allyl)(CO)3 → Co(allyl)(CO)2⁻ + CO", "note": "The double hybrid lies 1.91 eV outside the other functionals' range for this value. Either side may be wrong, as where one determinant describes a species badly. In the reference determinant of B2GP-PLYP-D3(BJ), Co(allyl)(CO)2⁻ is a mixture of spins (⟨S²⟩ is 1.49, against 0.75 for a pure doublet), which makes B2GP-PLYP-D3(BJ) less sure.", "ωB97M-V": 0.07, "PBE0-D3(BJ)": 0.14, "r²SCAN-D4": 0.29, "B2GP-PLYP-D3(BJ)": 2.2}], "agreement": {"margin": 0.05, "all methods": {"on_each_member's_sign": {"agree": 3, "disagree": 0}, "on_each_pair's_order": {"agree": 0, "disagree": 2, "too_close_to_tell": 1}}, "PBE0-D3(BJ) against ωB97M-V": {"on_each_member's_sign": {"agree": 3, "disagree": 0}, "on_each_pair's_order": {"agree": 3, "disagree": 0}, "mean_difference": 0.173, "mean_absolute_difference_as_percent_of_the_mean_size": 35.6, "mean_absolute_difference_in_changes_between_members_as_percent_of_their_mean_size": 17.5}, "r²SCAN-D4 against ωB97M-V": {"on_each_member's_sign": {"agree": 3, "disagree": 0}, "on_each_pair's_order": {"agree": 3, "disagree": 0}, "mean_difference": 0.427, "mean_absolute_difference_as_percent_of_the_mean_size": 87.7, "mean_absolute_difference_in_changes_between_members_as_percent_of_their_mean_size": 34.0}, "B2GP-PLYP-D3(BJ) against ωB97M-V": {"on_each_member's_sign": {"agree": 3, "disagree": 0}, "on_each_pair's_order": {"agree": 0, "disagree": 2, "too_close_to_tell": 1}, "mean_difference": 1.61, "mean_absolute_difference_as_percent_of_the_mean_size": 330.8, "mean_absolute_difference_in_changes_between_members_as_percent_of_their_mean_size": 116.5}, "CCSD(T) against ωB97M-V": {"on_each_member's_sign": {"agree": 2, "disagree": 0}, "on_each_pair's_order": {"agree": 1, "disagree": 0}, "mean_difference": 0.365, "mean_absolute_difference_as_percent_of_the_mean_size": 52.5, "mean_absolute_difference_in_changes_between_members_as_percent_of_their_mean_size": 50.7}}}]}